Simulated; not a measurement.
{"formula": "Cu2VO3(AsO4)", "space_group": "Cm", "property": "infrared spectrum", "method": {"name": "r²SCAN, from the harmonic vibrations at Γ and the Born charges, with those charges from Berry phases, and with the electronic permittivity in HSE06", "program": "dft", "known_error": "In our tests of r²SCAN on 200 measured infrared and Raman lines of 41 crystals, half of the frequencies were within 1.6% and nine in ten within 7%, soft ones worst, but no intensity was compared with a measurement; none of those tests was on a magnet."}, "notes": ["In our tests HSE06's electronic permittivity was 5% below the measured one in MnO, and 7 to 25% below PBEsol+U's in four oxides.", "By symmetry, the optical modes are 17A′ + 13A″, seen in both Raman and infrared spectra.", "Only a few kinds of bond are examined in naming a mode's motion, so it may also stretch others.", "The lines are at their harmonic, transverse frequencies. Stability away from Γ wasn't calculated. Intensities are areas, averaged over directions and for a mole of the formula as it's written. A relative one has the largest as 100. Brackets give the direction of the field that is absorbed. Only the main shares of the kinetic energy are given.", "The remaining notes are on the crystal's structure and ground state.", "r²SCAN can choose the wrong magnetic order, or give one to a crystal that really has none."], "caution": "The crystal's structure or ground state is in some doubt; see the notes after the results.", "structure": {"cell": {"a": 7.316, "b": 8.199, "c": 4.986, "beta": 111.84}, "sites": [["Cu", "4b", 0, 0.184, 0], ["V", "2a", 0.3165, 0, 0.5581], ["As", "2a", 0.7281, 0, 0.3752], ["O", "2a", 0.1005, 0, 0.2468], ["O", "2a", 0.5118, 0, 0.4332], ["O", "2a", 0.9092, 0, 0.7094], ["O", "4b", 0.2277, 0.3289, 0.1892], ["O", "4b", 0.3279, 0.1642, 0.7586]], "relaxed_in": "r²SCAN", "starting_structure": "a calculated one from the Open Quantum Materials Database"}, "values": {"infrared_active_lines": 30, "strongest_line_cm-1": 736, "its_intensity_km_per_mol": 1864, "total_intensity_km_per_mol": 9138, "highest_polar_longitudinal_frequency_cm-1": 1019, "lines": [{"frequency_cm-1": 34, "symmetry": "A″ (∥ b)", "relative_intensity": 0, "raman_active": true, "kinetic_energy": "O 71%, Cu 24%"}, {"frequency_cm-1": 53, "symmetry": "A′ (⊥ b)", "relative_intensity": 5, "raman_active": true, "kinetic_energy": "Cu 46%, O 37%"}, {"frequency_cm-1": 57, "symmetry": "A″ (∥ b)", "relative_intensity": 0, "raman_active": true, "kinetic_energy": "Cu 77%, O 21%"}, {"frequency_cm-1": 122, "symmetry": "A′ (⊥ b)", "relative_intensity": 2, "raman_active": true, "kinetic_energy": "O 67%, Cu 23%"}, {"frequency_cm-1": 136, "symmetry": "A″ (∥ b)", "relative_intensity": 0, "raman_active": true, "kinetic_energy": "Cu 67%, O 28%"}, {"frequency_cm-1": 143, "symmetry": "A″ (∥ b)", "relative_intensity": 0, "raman_active": true, "kinetic_energy": "O 64%, As 17%, V 17%"}, {"frequency_cm-1": 182, "symmetry": "A′ (⊥ b)", "relative_intensity": 0, "raman_active": true, "kinetic_energy": "Cu 46%, O 20%, As 19%"}, {"frequency_cm-1": 184, "symmetry": "A″ (∥ b)", "relative_intensity": 6, "raman_active": true, "kinetic_energy": "O 78%, Cu 21%"}, {"frequency_cm-1": 237, "symmetry": "A′ (⊥ b)", "relative_intensity": 7, "raman_active": true, "kinetic_energy": "O 58%, Cu 27%"}, {"frequency_cm-1": 256, "symmetry": "A′ (⊥ b)", "relative_intensity": 7, "raman_active": true, "kinetic_energy": "O 72%, Cu 15%"}, {"frequency_cm-1": 256, "symmetry": "A″ (∥ b)", "relative_intensity": 0, "raman_active": true, "kinetic_energy": "O 78%"}, {"frequency_cm-1": 272, "symmetry": "A′ (⊥ b)", "relative_intensity": 7, "raman_active": true, "kinetic_energy": "O 73%, As 21%"}, {"frequency_cm-1": 292, "symmetry": "A″ (∥ b)", "relative_intensity": 0, "raman_active": true, "kinetic_energy": "O 56%, Cu 21%, As 18%"}, {"frequency_cm-1": 297, "symmetry": "A′ (⊥ b)", "relative_intensity": 3, "raman_active": true, "kinetic_energy": "O 89%"}, {"frequency_cm-1": 326, "symmetry": "A′ (⊥ b)", "relative_intensity": 2, "raman_active": true, "kinetic_energy": "O 72%"}, {"frequency_cm-1": 362, "symmetry": "A′ (⊥ b)", "relative_intensity": 2, "raman_active": true, "kinetic_energy": "O 70%"}, {"frequency_cm-1": 375, "symmetry": "A″ (∥ b)", "relative_intensity": 5, "raman_active": true, "kinetic_energy": "O 86%"}, {"frequency_cm-1": 380, "symmetry": "A′ (⊥ b)", "relative_intensity": 12, "raman_active": true, "kinetic_energy": "O 65%, V 20%"}, {"frequency_cm-1": 419, "symmetry": "A″ (∥ b)", "relative_intensity": 4, "raman_active": true, "kinetic_energy": "O 52%, Cu 30%, V 18%"}, {"frequency_cm-1": 423, "symmetry": "A′ (⊥ b)", "relative_intensity": 18, "raman_active": true, "kinetic_energy": "O 44%, Cu 33%, V 20%"}, {"frequency_cm-1": 444, "symmetry": "A″ (∥ b)", "relative_intensity": 11, "raman_active": true, "kinetic_energy": "O 93%"}, {"frequency_cm-1": 473, "symmetry": "A′ (⊥ b)", "relative_intensity": 5, "raman_active": true, "kinetic_energy": "O 38%, V 32%, As 29%"}, {"frequency_cm-1": 523, "symmetry": "A″ (∥ b)", "relative_intensity": 13, "raman_active": true, "kinetic_energy": "O 90%"}, {"frequency_cm-1": 736, "symmetry": "A′ (⊥ b)", "relative_intensity": 100, "raman_active": true, "kinetic_energy": "O 81%", "motion": "stretches As–O and V–O"}, {"frequency_cm-1": 791, "symmetry": "A′ (⊥ b)", "relative_intensity": 54, "raman_active": true, "kinetic_energy": "O 87%", "motion": "stretches As–O"}, {"frequency_cm-1": 803, "symmetry": "A′ (⊥ b)", "relative_intensity": 15, "raman_active": true, "kinetic_energy": "O 81%", "motion": "stretches V–O and As–O"}, {"frequency_cm-1": 817, "symmetry": "A″ (∥ b)", "relative_intensity": 46, "raman_active": true, "kinetic_energy": "O 80%, As 20%", "motion": "stretches As–O"}, {"frequency_cm-1": 904, "symmetry": "A′ (⊥ b)", "relative_intensity": 63, "raman_active": true, "kinetic_energy": "O 87%", "motion": "stretches V–O"}, {"frequency_cm-1": 921, "symmetry": "A″ (∥ b)", "relative_intensity": 77, "raman_active": true, "kinetic_energy": "O 72%, V 28%", "motion": "stretches V–O"}, {"frequency_cm-1": 963, "symmetry": "A′ (⊥ b)", "relative_intensity": 26, "raman_active": true, "kinetic_energy": "O 96%", "motion": "stretches V–O"}]}, "ground_state": {"method": "r²SCAN", "program": "dft", "energy_above_hull_meV_per_atom": 10, "magnetic_order": "antiferromagnetic"}, "notes_on_the_results": {"notes": ["The Born charges, as means over directions and each element's atoms, are 2.27 for Cu, 4.45 for V, 4.34 for As and −1.90 for O. A line's dipole needn't follow from the mean Born charges, since their principal values run from 1.70 to 2.69 for Cu and from −4.85 to −0.55 for O.", "The remaining notes are on the crystal's structure and ground state.", "The crystal's relaxation moved far from the starting structure.", "Without a U, the gap in r²SCAN of a compound with moments on an open d shell can be several times too narrow."]}, "run_times": {"this_property": ["r²SCAN finite-difference Γ-point phonons with their ground state, 2 runs (22 atoms, spin-polarised): 23 min (108 k-points) and 64 min (324 k-points) on 16 vCPUs (AMD EPYC).", "r²SCAN single point with Berry-phase polarisation, 39 runs (22 atoms, 240 k-points, spin-polarised): 47 s to 1.7 min each on 16 vCPUs (AMD EPYC), summing to 50 min.", "HSE06 single point (22 atoms, 36 k-points, spin-polarised): 1.7 min on 16 vCPUs (AMD EPYC).", "HSE06 DFPT permittivity and Born charges with their ground state (22 atoms, 36 k-points, further k-points of its own for the field's response, spin-polarised): 8.6 min on 32 vCPUs (AMD EPYC).", "Together these used 41 vCPU-hours."]}}